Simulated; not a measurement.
{"formula": "TlBa2YCu2O7", "space_group": "P4/mmm", "property": "vacancy", "of": {"defect": "O vacancy", "site": ["O", "1c", 0.5, 0.5, 0], "charge": 0}, "method": {"name": "r²SCAN supercell, relaxed in a fixed cell", "program": "dft", "known_error": "In 25 pure metals the vacancy's energy was 0.3 eV from the measured one on average and up to 1.1 eV off, and O's in twelve oxides 0.8 eV and up to 1.9; no alloy or metallic compound was checked, and of magnetic compounds only two oxides, whose O vacancies were 0.3 and 0.9 eV too high."}, "notes": ["It is in an antiferromagnetic supercell of 104 atoms that repeats every 10.9 Å.", "In the compound the chemical potential of O is at most its element's, and wherever it is lower, the vacancy costs less by as much.", "This functional tends to spread electrons that may really be localised, with a distortion and a deep level, and no starting structure was made to localise a single one.", "Only the neutral defect was calculated, though in a crystal with a gap a charged one may cost less.", "An element's sites are numbered in the order in which the structure lists them.", "The values leave out spin–orbit coupling.", "The remaining notes are on the crystal's structure and ground state.", "r²SCAN can choose the wrong magnetic order, or give one to a crystal that really has none."], "caution": "Some of these results are doubtful; see the notes after them.", "values": {"formation_energy_with_its_atom_put_in_its_element_eV": 0.89, "the_same_with_no_atom_moved_eV": 2.72, "element_as": "O₂ molecules", "change_of_net_moment_muB": 0.0}, "structure": {"cell": {"a": 3.842, "c": 12.591}, "sites": [["Tl", "1a", 0, 0, 0], ["Ba", "2h", 0.5, 0.5, 0.207], ["Y", "1d", 0.5, 0.5, 0.5], ["Cu", "2g", 0, 0, 0.3737], ["O", "1c", 0.5, 0.5, 0], ["O", "2g", 0, 0, 0.1649], ["O", "4i", 0, 0.5, 0.3865]], "relaxed_in": "r²SCAN", "starting_structure": "a calculated one from the Materials Project"}, "ground_state": {"method": "r²SCAN", "program": "dft", "energy_above_hull_meV_per_atom": 0, "magnetic_order": "antiferromagnetic"}, "notes_on_the_results": {"notes": ["Another defect let the crystal relax to a form that is 11 meV per atom lower, so the crystal is unstable at 0 K, and these numbers are for the undistorted form.", "Of the sites that DFT relaxed, the cheapest is O1.", "Relaxing moves the nearest atoms: 2 Ba by 0.14 Å outwards; 4 Tl by 0.35 Å outwards.", "The crystal's gap in r²SCAN is 0.41 eV, and the vacancy leaves 4.0 electrons in it, about 0.1 eV above the valence band (from −0.2 to 0.5 eV in this cell), and 2.0 electrons in the conduction band or near it. Electrons or holes crowd the band of so small a cell, and an estimate of that, 0.84 eV, has been taken off the energy. Even so, the vacancy's energy can lie 0.5 eV from a lone one's.", "A learned potential (PET-OMat) finds the crystal itself ready to distort, which may be its own error, so DFT started from the undistorted crystal. Other minima weren't looked for, and one may be lower. Also relaxed: O2, 0.80 eV higher (its largest move is O's 0.49 Å and its shortest new contact is O–Tl at 2.23 Å); O3, 1.00 eV higher (its largest move is O's 0.37 Å, its shortest new contact is O–O at 3.19 Å and its highest filled level lies about 0.1 eV above the valence band).", "The remaining notes are on the crystal's structure and ground state.", "Without a U, the gap in r²SCAN of a compound with moments on an open d shell can be several times too narrow."]}, "run_times": {"this_property": ["The learned potential PET-OMat, relaxations of a supercell with a vacancy (103 atoms, 3 defect positions): 75 s on 16 vCPUs (AMD EPYC).", "r²SCAN relaxation in a fixed cell, 5 runs (8 k-points, spin-polarised): from 2.1 min (103 atoms, 11 steps) to 5.1 min (103 atoms, 9 steps) on 16 vCPUs (Intel Xeon), summing to 15 min.", "r²SCAN single point, 8 runs (spin-polarised): from 39 s (26 atoms, 144 k-points) to 3.4 min (103 atoms, 36 k-points) on 16 vCPUs (Intel Xeon), summing to 16 min.", "r²SCAN single point (26 atoms, 32 k-points, spin-polarised): 19 s on 4 vCPUs (AMD EPYC).", "Together these used 8.6 vCPU-hours.", "Its runs, timed or not, include those on the perfect crystal, but not any shared ones behind its element's energy."]}}